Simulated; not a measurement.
{"formula": "K3TaPo4", "space_group": "I-43m", "property": "Bader charges", "method": {"name": "r²SCAN+rVV10, with Bader's analysis of the density", "program": "our DFT code", "known_error": "In our tests on over 100 crystals, our DFT code's and VASP's mean charges of an element differed by 0.01 e in the median, and by about 0.3 e at most, in perchlorates, where our DFT code's match a calculation with all the electrons."}, "notes": ["A Bader charge is not an oxidation state: in a salt it's usually smaller, and in an alloy it also counts how the atoms share the space.", "Our own script averages the atoms' charges, and gives any maximum of the density on a bond between two like atoms of a non-metal or metalloid to those atoms.", "The values leave out spin–orbit coupling.", "The remaining notes are on the crystal's structure and ground state.", "One compound that might be among its lowest competing phases, Ta₂₁Po₁₃ (structure by analogy, space group P6mm, with 136 atoms in its primitive cell), went uncalculated, so the energy above the hull may be too low.", "Nearly all the compounds of Po from which the hull is built are copies of like elements' compounds, so a missing competing phase is likelier than usual.", "The ground state's two gaps alone don't show whether spin–orbit coupling has inverted the bands.", "Without spin–orbit coupling, the gap in r²SCAN+rVV10 of a compound of Pb, Bi or Po can be far wider than the real one, as it is in PbTe and Bi₂Te₃.", "With spin–orbit coupling a gap in r²SCAN+rVV10 is usually too narrow, unless the bands are inverted, so it needn't be nearer the real one than the gap without."], "structure": {"cell": {"a": 8.615}, "sites": [["K", "6b", 0, 0.5, 0.5], ["Ta", "2a", 0, 0, 0], ["Po", "8c", 0.1819, 0.1819, 0.1819]], "relaxed_in": "r²SCAN+rVV10", "starting_structure": "a guess, made by putting other elements into another crystal's structure, with its cell estimated from like compounds, by learned potentials and a fit to DFT's volumes"}, "values": {"mean_charges_e": {"K": 0.79, "Ta": 1.29, "Po": -0.92}, "mean_basin_volumes_Å3": {"K": 23.8, "Ta": 20.6, "Po": 56.9}}, "ground_state": {"method": "r²SCAN+rVV10", "program": "our DFT code", "energy_above_hull_meV_per_atom": 19, "magnetic_order": "none"}, "run_times": {"this_property": ["Our DFT code, r²SCAN+rVV10 single point with Bader charges (8 atoms, 5×5×5 k-mesh): 37 s on 4 vCPUs (Intel Xeon)."]}}